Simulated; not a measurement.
{"formula": "HgCd3Te4", "space_group": "P-43m", "property": "second-order optical susceptibility", "method": {"name": "r²SCAN perturbation theory to third order, for the electrons at low frequency with the ions held, on the structure from r²SCAN+rVV10", "program": "The DFT code, with our own scripts for the figures over directions", "known_error": "In our tests on CdTe, ZnGeP₂, GaAs and ZnO, whose gaps in r²SCAN are under 1.5 eV, the largest entries were 1.2, 1.2, 1.35 and 3.2 times those measured with infrared light (ZnO's by Zu et al., arXiv:2304.14532), and a smaller entry was far rougher."}, "notes": ["The response has local fields but no excitons, and keeps r²SCAN's own gap, which is about 0.7 eV on its k-mesh, though a mesh can miss the band edges.", "d is half of χ⁽²⁾, in Voigt's notation with x, y and z along a, b and c. Symmetry, and Kleinman's at low frequency, gives the entries that aren't listed, and all change sign in the inverted crystal.", "A powder's d is Kurtz and Perry's root mean square over orientations, which ignores phase matching. The largest d is a size, without its sign.", "A direction in square brackets is a lattice vector's.", "If spin–orbit coupling, which this response leaves out, makes the real gap narrower than r²SCAN's is without it, the electrons' response is probably larger, and if it closes or inverts the gap these values don't hold.", "The tests that give the known error had no compound of Hg.", "The remaining notes are on the crystal's structure and ground state.", "The ground state's two gaps alone don't show whether spin–orbit coupling has inverted the bands.", "Without spin–orbit coupling, a narrow gap in r²SCAN+rVV10 of a compound of Sb, Te, Hg or Tl can be too wide as well as too narrow.", "With spin–orbit coupling a gap in r²SCAN+rVV10 is usually too narrow, unless the bands are inverted, so it needn't be nearer the real one than the gap without."], "values": {"powder_d_pm_per_V": 118, "largest_d_with_pump_and_harmonic_polarised_alike_pm_per_V": 161, "light_polarised_for_that_d": "along [111]", "d_pm_per_V": {"d14": 139}, "refractive_index": 2.961, "miller_ratio_pm_per_V": 0.251}, "structure": {"cell": {"a": 6.519}, "sites": [["Hg", "1a", 0, 0, 0], ["Cd", "3c", 0, 0.5, 0.5], ["Te", "4e", 0.2506, 0.2506, 0.2506]], "relaxed_in": "r²SCAN+rVV10", "starting_structure": "an ordered model of a disordered alloy, made by putting other elements into a structure from the Materials Project or the Crystallography Open Database and relaxing it with the learned potential PET-OMat"}, "ground_state": {"method": "r²SCAN+rVV10", "program": "dft", "energy_above_hull_meV_per_atom": 4, "magnetic_order": "none"}, "notes_on_the_results": {"notes": ["Miller's ratio is the powder's d over the cube of the mean linear susceptibility. The run bounds its own numerical error at 0.94 pm/V in an entry of d."]}, "run_times": {"this_property": ["r²SCAN DFPT Raman tensors and χ⁽²⁾ with their ground state (8 atoms, 4×4×4 k-mesh, 7×7×7 k-mesh for the density and further k-points of its own for the field's response): 2.2 min on 16 vCPUs (AMD EPYC)."]}}